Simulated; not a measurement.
{"formula": "Y6As3TeSe2", "space_group": "C2/m", "property": "plasma frequency and Fermi velocity", "method": {"name": "r²SCAN+rVV10", "program": "The DFT code and BoltzTraP2 26.3.1", "known_error": "In our tests on 28 metals, its plasma frequencies missed the measured ones by 13% in the median and were mostly too high, most of all in the magnets Fe and FeSn, at 1.7 and 2.6 times the measured."}, "notes": ["BoltzTraP2 interpolated the bands from 11827 irreducible k-points. The sums over the Fermi surface are at 300 K, without spin–orbit coupling. The plasma frequency is Drude's, unscreened. All electrons are taken to have one mean free path λ, which isn't calculated. Correlations that make electrons heavier are left out."], "values": {"plasma_frequency_eV": 4.09, "rms_fermi_velocity_1e5_m_per_s": 6.83, "resistivity_times_mean_free_path_1e-16_ohm_m2": 21.0, "lowest_plasma_frequency_eV": 3.59, "highest_plasma_frequency_eV": 4.47, "resistivity_times_mean_free_path_along_best_axis_1e-16_ohm_m2": 18.5, "resistivity_times_mean_free_path_along_worst_axis_1e-16_ohm_m2": 26.1}, "structure": {"cell": {"a": 18.063, "b": 4.117, "c": 8.308, "beta": 103.89}, "sites": [["Y", "4i", 0.1642, 0, 0.0909], ["Y", "4i", 0.1746, 0, 0.5781], ["Y", "4i", 0.4978, 0, 0.7699], ["As", "2a", 0, 0, 0], ["As", "4i", 0.335, 0, 0.668], ["Te", "2c", 0, 0, 0.5], ["Se", "4i", 0.3324, 0, 0.1656]], "relaxed_in": "r²SCAN+rVV10", "starting_structure": "a calculated one from the Alexandria database"}, "ground_state": {"method": "r²SCAN+rVV10", "program": "dft", "energy_above_hull_meV_per_atom": 17, "magnetic_order": "none"}, "notes_on_the_results": {"notes": ["The plasma frequency is 4.47 eV at 19° from the normal to the bc plane, 4.18 along b and 3.59 at 19° from c, with a root mean square of 4.09. On their own k-mesh, these sums have 0.34 states per eV and atom at the Fermi level.", "The resistivity times λ is 18.5 × 10⁻¹⁶ Ω m² at 8° from [101], 19.9 along b and 26.1 at 21° from c, with a harmonic mean of 21.0."]}, "run_times": {"this_property": ["r²SCAN+rVV10 single point with band energies, 19 runs (12 atoms, 160 k-points): from 17 s (bands at 85 k-points) to 98 s (bands at 1,689 k-points) on 16 vCPUs (AMD EPYC), summing to 16 min.", "BoltzTraP2, band interpolation and Boltzmann transport, 4 runs (12 atoms, 5 bands): from 4 s (205 irreducible k-points) to 10 s (1,453 irreducible k-points) on 4 vCPUs (AMD EPYC), summing to 25 s.", "BoltzTraP2, band interpolation and Boltzmann transport, 2 runs (12 atoms, 5 bands): 43 s (3,979 irreducible k-points) and 4.8 min (11,827 irreducible k-points) on 32 vCPUs.", "Together these used 7.3 vCPU-hours."]}}